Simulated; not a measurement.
{"formula": "Ru(HF2)F3", "space_group": "C2/c", "property": "Mössbauer parameters", "of": {"nucleus": "99Ru"}, "method": {"name": "r²SCAN+rVV10", "program": "dft", "known_error": "In our tests its isomer shifts missed 11 measured ones by 0.06 mm/s on average, of a range of 1.9."}, "notes": ["The parameters are for atoms at rest. Velocities are for the γ ray of 89.4 keV. The coupling is eQVzz, for the excited level's tabulated quadrupole moment Q of +231 mb (Stone, IAEA, INDC(NDS)-0833, 2021).", "The hyperfine field rests on the calculated magnetic order, leaves out its orbital and dipolar parts, which can be as large, and isn't given as a value. In our tests on two oxides, with parallel spins, it was 0.9 and 2.9 times the measured one.", "The isomer shift is against Ru metal, from the density at the nucleus by a straight line that is fitted to the measured shifts of 11 sites. Four of those are complex ions, which we calculated in salts of our own choice. We haven't compared this nucleus's calculated couplings with measured ones.", "The gradients are those of the magnetic state, whose order, uneven filling of the orbitals or slight distortion can give a site a gradient or an asymmetry that the structure's symmetry forbids.", "The gradient at Ru depends on how its open d shell is filled, which spin–orbit coupling, left out here, can change. In our tests on four salts of Fe with nearly degenerate d orbitals, the splittings were mostly 1.6 to 3 times too large.", "Where the asymmetry is near 1, the signs and Vzz's axis say little.", "The remaining notes are on the crystal's structure and ground state.", "Without a U, the gap in r²SCAN+rVV10 of a compound with moments on an open d shell can be several times too narrow.", "r²SCAN+rVV10 can choose the wrong magnetic order, or give one to a crystal that really has none."], "caution": "The crystal's structure or ground state is in some doubt; see the notes after the results.", "values": {"sites": {"Ru": {"isomer_shift_mm_per_s": -0.39, "quadrupole_coupling_mm_per_s": 0.25, "Vzz_1e21_V_per_m2": 3.21, "asymmetry": 0.91, "Vzz_axis": "at 33° to its shortest bond (to F)", "contact_hyperfine_field_T": null}}}, "structure": {"cell": {"a": 9.107, "b": 5.659, "c": 7.218, "beta": 118.06}, "sites": [["Ru", "4a", 0, 0, 0], ["H", "4e", 0, 0.3307, 0.25], ["F", "4e", 0, 0.8533, 0.25], ["F", "8f", 0.0544, 0.3136, 0.4273], ["F", "8f", 0.2223, 0.0685, 0.1568]], "relaxed_in": "r²SCAN+rVV10", "starting_structure": "a calculated one from the Alexandria database"}, "ground_state": {"method": "r²SCAN+rVV10", "program": "dft", "energy_above_hull_meV_per_atom": 17, "magnetic_order": "antiferromagnetic"}, "notes_on_the_results": {"notes": ["At Ru the calculation gives a contact hyperfine field of size 39.4 T.", "By Löwdin's projections, Ru's d orbitals hold 5.89 electrons, and dxy + dx²−y² − (dxz + dyz)/2 − dz² is +0.37, with z along the axis of Vzz. These counts move charge from anions to cations, so they compare only between sites with like neighbours, and to about 0.03 electron. A positive imbalance makes Vzz more positive, but uneven p orbitals, which aren't counted, often outweigh it.", "The remaining notes are on the crystal's structure and ground state.", "The ground state leaves out spin–orbit coupling, which is strong on Ru, and can change or remove the moments, and with them the order and any gap."]}, "run_times": {"this_property": ["r²SCAN+rVV10 single point with electric field gradients (28 atoms, 120 k-points, spin-polarised): 37 s on 16 vCPUs (Intel Xeon).", "r²SCAN+rVV10 single point (28 atoms, 120 k-points, spin-polarised): 35 s on 16 vCPUs (Intel Xeon).", "Together these used 19 vCPU-minutes."]}}